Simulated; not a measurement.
{"step": "SiH2OCH(CH2N(CH3)2)(CH3)* → dmap* + SiH2*", "abbreviations": {"dmap": "1-dimethylamino-2-propoxide, C5H12NO"}, "face": "NiSi(010)", "about": "Part of a network of reactions for the thermal atomic layer deposition of NiSi on itself. The slab was cut from the crystal at rev-vdW-DF2's lattice (a = 5.156, b = 3.364, c = 5.600 Å), and is 6.7 Å thick, with its lowest 40% of atoms held and Ni and Si outermost. In rev-vdW-DF2 its surface energy is 16% above that of the lowest face that was tried, (111), at chemical potentials midway between those of the film's equilibria with its two neighbouring solids. In rev-vdW-DF2's tests of this slab with Cl, CO and an adatom, a finer k-mesh than the energies' moved an energy of adsorption by up to 0.01 eV (0.9%), a wider cell (where the site was the same) by 0.05 eV (3.9%), and more held layers by 0.03 eV (2.3%), where the percentages are of those energies' mean size. Large adsorbates in the wide cell also shift the top atoms sideways, by up to 0.5 Å, which those tests don't cover. ", "method": "Plane-wave PAW DFT in our DFT code. rev-vdW-DF2 made the structures and vibrations, from starts that learned potentials proposed, and r²SCAN+rVV10, optB88-vdW and RPBE are single points on those structures. optB88-vdW is close kin to rev-vdW-DF2, so their agreement shows little, and RPBE has no dispersion, so it binds large fragments too weakly. A star marks what is adsorbed. Each fragment is alone in its cell on a clean face, where a film that grows is crowded and rough. Energies are electronic, with no zero-point energy unless they say so. The slab is Ni40Si40, with its lowest 32 atoms held, in a cell of 1.16 nm² by 25 Å, with a dipole correction. Its k-mesh is 2×2 shifted for structures and 3×3 shifted for energies, which are extrapolated from a Gaussian smearing of 0.2 eV. Each energy had a search for lower electronic states. rev-vdW-DF2's also tested for a magnet, and the other methods have spin only where it found one. Wavenumbers are with the slab held still, so by the reduced mass the stretch of a bond to one of its atoms is too low, by up to about half where that atom is much the lighter. Reactants and products are each at their lowest found, and apart, from runs that aren't among those timed here. Atoms count as bonded within 1.22 times the sum of their covalent radii plus 0.1 Å, and hollows of different stacking aren't told apart.", "search": "The learned potential PET-MAD began 18 scans and 40 guesses with the bonds half made, and refined the lowest, which it also tried at 24 other places. Another learned potential climbed from 32 copies of the lowest tops. DFT tried 2 of the lowest paths, and a lower one may exist. Moves between sites and conformers are taken to be faster than the step. One calculator jumped between all these structures, which is the likely cause of any warning on its trajectory's energy.", "known_errors": ["Against 15 barriers of small molecules on Ru, Rh, Ir and NiAl, derived from measurements (three are those of functionals that match molecular beams, one of them RPBE), the mean absolute error was 0.41 eV (46% of the mean size) in rev-vdW-DF2, 0.50 (55%) in r²SCAN+rVV10, 0.35 (39%) in optB88-vdW and 0.16 (18%) in RPBE. On average rev-vdW-DF2 put the 7 from the gas 0.56 eV (77%) too low, the 5 splittings on the surface 0.29 eV (31%) too low and the 3 recombinations 0.28 eV (22%) too high. In rev-vdW-DF2, 29 differences between them of over 0.2 eV (0.87 on average) were 58% off, and 86% had the right sign. So rev-vdW-DF2 missed our pass mark (0.2 eV and 25%, with differences under 50% off and 85% right in sign). RPBE met it. Trends between faces are barely tested. No measured case had a halogen, a precursor or a large ligand, or was on Mo or a silicide.", "A random 162 steps were searched again on PET-MAD alone, about three times as hard and from another seed. In rev-vdW-DF2 its top was over 0.1 eV lower (about 14% of a typical barrier) in 24, and that much higher in 11. Only 10 of the lower ones were converged saddles that lead to the products, and those were at most 0.5 eV lower.", "As a test of the program alone, VASP made r²SCAN+rVV10 single points on the same structures for 1099 steps of smaller fragments without spin. Its barriers differed from our DFT code's by a mean 0.004 eV (0.6% of their mean size), and by at most 0.03."], "outcome": "The top is a saddle that was converged on DFT's forces, with a negative curvature along its mode. DFT relaxations from its two sides gave the structures before and after it. Those could stop at 0.05 eV/Å, so either may be a shelf and no true minimum.", "top_above_the_reactants_eV": {"rev-vdW-DF2": 0.04, "r²SCAN+rVV10": 0.06, "optB88-vdW": 0.04, "RPBE": 0.0, "range": "0.06 eV, of values near zero (0.02 eV without RPBE)"}, "reaction_energy_eV": {"rev-vdW-DF2": -0.68, "r²SCAN+rVV10": -0.85, "optB88-vdW": -0.74, "RPBE": -0.84, "range": "0.17 eV, 22% of their mean size (0.17 eV without RPBE)", "signs": "agree"}, "rates": {"about": "By transition-state theory, at kT/h over the highest in free energy of the top and the two sides, with no tunnelling, diffusion or count of equivalent paths. Where two fragments meet, a constant is per site, and is to be multiplied by both coverages. The adsorbate's atoms vibrate harmonically on a rigid slab, with imaginary modes and those under 50 cm⁻¹ raised to that, which understates the entropy of what is loosely bound.", "°C": [200, 300, 400], "forward": {"rev-vdW-DF2_zero_point_change_to_the_top_eV": -0.02, "rev-vdW-DF2_prefactor_over_the_top_at_300_°C_per_s": "5.0e+12", "log10_rate_constant_per_s": {"rev-vdW-DF2": [12.5, 12.6, 12.6], "r²SCAN+rVV10": [12.3, 12.4, 12.4], "optB88-vdW": [12.4, 12.5, 12.6], "RPBE": [12.9, 12.9, 12.9], "range": [0.6, 0.5, 0.5], "range_without_RPBE": [0.2, 0.2, 0.2]}}, "backward": {"rev-vdW-DF2_zero_point_change_to_the_top_eV": -0.01, "rev-vdW-DF2_prefactor_over_the_top_at_300_°C_per_s": "2.5e+12", "log10_rate_constant_per_s": {"rev-vdW-DF2": [4.9, 6.2, 7.1], "r²SCAN+rVV10": [2.8, 4.5, 5.7], "optB88-vdW": [4.2, 5.6, 6.6], "RPBE": [3.5, 5.1, 6.2], "range": [2.1, 1.7, 1.4], "range_without_RPBE": [2.1, 1.7, 1.4]}}}, "in_rev-vdW-DF2": {"apart": {"SiH2OCH(CH2N(CH3)2)(CH3)*": "N to 1 Si; O to 1 Si; Si to 1 Ni and 2 Si; H to 1 Ni", "dmap*": "O to 1 Si; N to 1 Si", "SiH2*": "Si to 1 Ni and 2 Si; H to 1 Ni"}, "along_the_path": {"before": {"eV_against_the_top_on_the_structures_mesh": -0.03, "parting_O19–Si20_Å": 1.86, "bonded": "N to 1 Si; O to 1 Si; Si to 1 Ni and 2 Si; H to 1 Ni"}, "top": {"eV_against_the_top_on_the_structures_mesh": 0.0, "parting_O19–Si20_Å": 2.11, "bonded": "N to 1 Si; O to 1 Si; Si to 1 Ni and 3 Si; H to 1 Ni"}, "after": {"eV_against_the_top_on_the_structures_mesh": -0.31, "parting_O19–Si20_Å": 3.23, "bonded": "N to 1 Si; O to 1 Si; Si to 2 Ni and 2 Si; H to 1 Ni"}}, "at_the_top": {"bonds_to_the_slab_Å": {"N10–Si(s)": [2.17], "O19–Si(s)": [1.79], "Si20–Ni(s)": [2.3], "Si20–Si(s)": [2.35, 2.83, 2.84], "H22–Ni(s)": [1.55]}, "own_bonds_Å": {"C1–C5": 1.52, "C5–C7": 1.54, "C7–N10": 1.49, "N10–C11": 1.48, "N10–C15": 1.49, "C5–O19": 1.44, "O19–Si20": 2.11, "Si20–H21": 1.5, "Si20–H22": 1.74}, "bader_charge_e": -0.55, "bader_charges_e": {"C1": 0.03, "C5": 0.45, "C7": 0.28, "N10": -1.06, "C11": 0.27, "C15": 0.26, "O19": -1.35, "Si20": 1.33}, "work_function_eV": {"clean": 5.01, "with_it": 3.52}, "d_band_centre_of_the_bonded_atoms_when_clean_eV": -1.77, "largest_move_of_a_slab_atom_Å": 0.2, "wavenumbers_cm-1": "121i 72 87 106 148 158 198 224 232 250 269 277 287 298 323 355 415 430 476 511 539 572 649 671 811 859 906 913 980 983 996 1029 1071 1086 1122 1141 1164 1217 1255 1294 1308 1353 1363 1378 1405 1414 1427 1430 1433 1440 1441 1450 1650 2064 2707 2898 2909 2915 2945 2956 2988 2994 3015 3023 3025 3026", "structure_Å": "C1 0.00 0.00 3.58; H2 0.39 0.98 3.28; H3 -0.84 0.14 4.28; H4 0.81 -0.54 4.11; C5 -0.43 -0.80 2.37; H6 0.42 -0.86 1.66; C7 -0.93 -2.22 2.70; H8 -1.04 -2.34 3.80; H9 -1.92 -2.38 2.25; N10 -0.04 -3.30 2.20; C11 -0.58 -4.60 2.66; H12 -1.62 -4.70 2.34; H13 0.01 -5.41 2.22; H14 -0.52 -4.65 3.76; C15 1.33 -3.16 2.78; H16 1.81 -2.23 2.44; H17 1.26 -3.18 3.88; H18 1.94 -4.01 2.43; O19 -1.50 -0.11 1.69; Si20 -1.86 1.95 1.45; H21 -1.82 2.26 2.92; H22 -3.49 1.37 1.60; Si(s) 0.20 -3.15 0.05; Si(s) -2.11 -0.50 0.05; Si(s) 0.03 2.13 0.05; Si(s) -1.97 4.45 0.11; Ni(s) -3.55 1.25 0.05"}}, "run_times": ["a search for a fragment's poses with the learned potential PET-MAD (102 atoms): 855 s on 16 vCPUs (AMD EPYC).", "a search for a step's saddles with the learned potential PET-MAD (102 atoms): 779 s on 16 vCPUs (AMD EPYC).", "rev-vdW-DF2 search for a saddle and its ends in our DFT code, with the learned potential PET-MAD choosing the steps (102 atoms): 476 s on 16 vCPUs (AMD EPYC).", "rev-vdW-DF2 relaxation of a slab in our DFT code (80 atoms): 40 s on 16 vCPUs (Intel Xeon).", "rev-vdW-DF2 single point on a slab in our DFT code, with a search for lower electronic states, 3 runs (80 to 102 atoms): 38 to 1,077 s each on 16 vCPUs (Intel Xeon).", "r²SCAN+rVV10 single point on a slab in our DFT code, with a search for lower electronic states, 2 runs (80 to 102 atoms): 477 to 562 s each on 16 vCPUs (Intel Xeon).", "optB88-vdW single point on a slab in our DFT code, with a search for lower electronic states, 2 runs (80 to 102 atoms): 35 to 67 s each on 16 vCPUs (AMD EPYC, Intel Xeon).", "RPBE single point on a slab in our DFT code, with a search for lower electronic states, 2 runs (80 to 102 atoms): 28 to 56 s each on 16 vCPUs (AMD EPYC).", "searches for saddles and their ends with a learned potential, and not DFT (102 atoms): 25 s on one shared H100.", "rev-vdW-DF2 force constants of an adsorbate by finite differences in our DFT code, 4 runs (102 atoms): 532 to 1,672 s each on 16 vCPUs (AMD EPYC, Intel Xeon)."]}